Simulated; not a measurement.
{"material": "amorphous Ho₀.₆Al₀.₄O₁.₅ on 3C-SiC", "family": "amorphous insulators on silicon, germanium and other cubic channels", "design": {"channel": "3C-SiC", "host": "Ho", "guest": "Al", "share": 0.4, "nitrogen": 0}, "what": "one cell of amorphous Ho₀.₆Al₀.₄O₁.₅", "formula": "Al17Ho25O63", "method": "Quenched from the melt with the learned potential PET-MAD, which also gave the vibrations, and relaxed with its cell in r²SCAN (our DFT code). The gap with vibrations is from one snapshot, so its difference from the gap at rest is noisy. A gap is at Γ. It passes over one filled level for every 20 anions, and up to as many empty ones that are spread over fewer than ten atoms. The optical permittivity is from r²SCAN in VASP.", "check_against_measurements": {"summary": "This method failed its check, against internal photoemission from one group on 12 channels and photoemission from seven groups on silicon. Between channels, a change in the insulator's conduction edge over the channel's valence edge was 0.68 eV off (root mean square), where 0.5 was allowed and predicting no change gives 0.70. A change of insulator was 0.69 eV off for electrons, against 0.64, and 0.87 for holes, against 0.92. Without silica, both were about twice as far off as predicting no change. Against internal photoemission, the conduction edges of insulators other than silica lay 0.5 eV too low on silicon, on average, and 0.5 eV too high on germanium. Barriers for holes were 0.7 eV too high on average, and Al₂O₃'s and HfO₂'s on silicon 0.9 to 2.3 eV too high. Nine of the alloy channels weren't compared, SiGe among them. The channel's gap, which the barrier for electrons subtracts, is unchecked, as are the density, the permittivity and the bonds.", "properties": {}}, "known_limit": "Where our DFT code holds a lanthanide's 4f shell in the core, it uses pslibrary's PAW files with an added f projector. That projector was set by agreement with VASP, so a repeat in VASP isn't wholly independent.", "caveats": ["The learned potential treated Ho as Y. DFT has Ho with its 4f shell in the core, so the edges leave out any 4f levels.", "By our own rule, a cell is partly crystallised if its cations' strongest Bragg peak is over half a perfect crystal's. Glassy ones have 0.15 to 0.4 of it, and some lie between.", "The hybrid's gaps of these glasses can miss those of real films by about 2 eV either way. Silica's is 9.9 eV against a measured 8.9 (Afanas'ev and Stesmans, 2000)."], "quench_ps": 13.8, "partly_crystallised": false, "density_g_cm3": 6.5, "optical_permittivity_zz": 3.349, "gap_ev": {"r2scan": 4.261, "hse06": 5.277, "dielectric_dependent_pbe0": 6.464, "dielectric_dependent_pbe0_with_vibrations": 6.234}, "cations": {"Al": {"anions_around": 4.176, "median_bond_angstrom": 1.766}, "Ho": {"anions_around": 6.28, "median_bond_angstrom": 2.291}}, "largest_force_left_ev_angstrom": 0.011, "structure_from_learned_potential": {"lattice_angstrom": [[11.363, 0.0, 0.0], [0.0, 11.363, 0.0], [0.0, 0.0, 11.363]], "sites_fractional": [["Ho", 0.8474, 0.9406, 0.9222], ["O", 0.9778, 0.3839, 0.4782], ["Ho", 0.3143, 0.5482, 0.9492], ["Ho", 0.4105, 0.4177, 0.4355], ["Al", 0.758, 0.3862, 0.1361], ["Ho", 0.8943, 0.5295, 0.376], ["O", 0.3247, 0.5378, 0.555], ["Ho", 0.9743, 0.6748, 0.8259], ["Ho", 0.1318, 0.8075, 0.5123], ["O", 0.1656, 0.1834, 0.825], ["Ho", 0.1527, 0.4563, 0.5321], ["O", 0.4913, 0.5724, 0.361], ["O", 0.4866, 0.8068, 0.5062], ["O", 0.6105, 0.364, 0.1688], ["O", 0.4205, 0.1112, 0.8013], ["O", 0.6703, 0.0839, 0.8889], ["O", 0.9774, 0.8854, 0.4338], ["Al", 0.4634, 0.3522, 0.0713], ["O", 0.5316, 0.2323, 0.9908], ["O", 0.4033, 0.4479, 0.8033], ["Ho", 0.4034, 0.947, 0.6866], ["Ho", 0.9145, 0.9755, 0.2821], ["O", 0.138, 0.0745, 0.3108], ["Al", 0.5112, 0.084, 0.9208], ["Al", 0.2229, 0.9721, 0.229], ["O", 0.7586, 0.2445, 0.5401], ["Ho", 0.6542, 0.7233, 0.7497], ["O", 0.778, 0.4915, 0.0221], ["O", 0.1987, 0.9904, 0.593], ["O", 0.0719, 0.6218, 0.4577], ["O", 0.6835, 0.0168, 0.6139], ["O", 0.7414, 0.3123, 0.836], ["Ho", 0.7824, 0.1384, 0.7194], ["O", 0.9843, 0.1206, 0.1376], ["Al", 0.5217, 0.4925, 0.7143], ["O", 0.542, 0.3792, 0.6119], ["Ho", 0.2711, 0.1051, 0.464], ["Ho", 0.6343, 0.6686, 0.4442], ["Al", 0.7671, 0.4647, 0.8649], ["O", 0.1801, 0.6719, 0.8696], ["O", 0.5777, 0.1091, 0.2558], ["O", 0.9123, 0.1299, 0.8894], ["Al", 0.2579, 0.3906, 0.1958], ["Al", 0.0453, 0.1919, 0.2644], ["O", 0.8789, 0.401, 0.2264], ["Al", 0.2091, 0.774, 0.7606], ["O", 0.0184, 0.3152, 0.9868], ["O", 0.3082, 0.3375, 0.0299], ["Al", 0.4086, 0.8383, 0.3752], ["O", 0.5728, 0.2918, 0.4065], ["O", 0.4411, 0.0654, 0.5345], ["O", 0.2388, 0.0206, 0.0833], ["O", 0.9792, 0.6467, 0.0073], ["Ho", 0.3174, 0.2862, 0.732], ["Ho", 0.1853, 0.1905, 0.0172], ["O", 0.7416, 0.9592, 0.3691], ["O", 0.9355, 0.1655, 0.3716], ["O", 0.7229, 0.6416, 0.2599], ["Ho", 0.012, 0.3196, 0.7873], ["Ho", 0.6133, 0.0924, 0.4578], ["Ho", 0.8261, 0.9003, 0.5534], ["O", 0.7787, 0.2445, 0.0666], ["O", 0.7537, 0.7349, 0.5872], ["O", 0.8866, 0.9689, 0.7246], ["Ho", 0.0795, 0.0122, 0.7558], ["Al", 0.9206, 0.2012, 0.0244], ["O", 0.2489, 0.9088, 0.8247], ["O", 0.1589, 0.4064, 0.7196], ["O", 0.5156, 0.8047, 0.2708], ["O", 0.5226, 0.6252, 0.6302], ["O", 0.6167, 0.7601, 0.0513], ["Ho", 0.009, 0.4832, 0.0944], ["O", 0.0283, 0.8966, 0.9182], ["Al", 0.5473, 0.2567, 0.2602], ["Al", 0.3899, 0.6783, 0.5511], ["O", 0.2811, 0.286, 0.5355], ["Al", 0.9144, 0.2469, 0.5025], ["O", 0.8155, 0.8998, 0.1227], ["Al", 0.4947, 0.8217, 0.9705], ["O", 0.3716, 0.7359, 0.0118], ["O", 0.0697, 0.7897, 0.6912], ["O", 0.2028, 0.5243, 0.12], ["Ho", 0.1904, 0.8403, 0.0072], ["O", 0.502, 0.9698, 0.0246], ["O", 0.2424, 0.4589, 0.3379], ["Ho", 0.1684, 0.6435, 0.2828], ["O", 0.1608, 0.8312, 0.2057], ["O", 0.3053, 0.7659, 0.6463], ["O", 0.5179, 0.8409, 0.8171], ["O", 0.1368, 0.2941, 0.1972], ["Ho", 0.6239, 0.9344, 0.1845], ["O", 0.4681, 0.5042, 0.0535], ["O", 0.9833, 0.6181, 0.2322], ["Al", 0.6623, 0.3646, 0.5152], ["O", 0.9064, 0.492, 0.803], ["O", 0.3396, 0.9682, 0.3299], ["Al", 0.682, 0.2272, 0.9483], ["O", 0.4037, 0.3162, 0.2276], ["O", 0.6456, 0.5358, 0.8029], ["O", 0.803, 0.7564, 0.8758], ["Ho", 0.8132, 0.6984, 0.0923], ["O", 0.293, 0.7391, 0.4112], ["O", 0.9622, 0.193, 0.6425], ["Ho", 0.5379, 0.6291, 0.1798], ["O", 0.7264, 0.4957, 0.4739]]}, "structure_after_r2scan": {"lattice_angstrom": [[11.382, 0.15, -0.024], [0.15, 11.092, 0.035], [-0.024, 0.035, 11.312]], "sites_fractional": [["Ho", 0.8449, 0.9389, 0.923], ["O", 0.9815, 0.3806, 0.4786], ["Ho", 0.3138, 0.5515, 0.9506], ["Ho", 0.4084, 0.4155, 0.4397], ["Al", 0.764, 0.3823, 0.1396], ["Ho", 0.8931, 0.5294, 0.3762], ["O", 0.3248, 0.5372, 0.559], ["Ho", 0.9745, 0.6793, 0.8257], ["Ho", 0.1354, 0.8126, 0.5116], ["O", 0.1633, 0.1863, 0.823], ["Ho", 0.1525, 0.459, 0.5317], ["O", 0.4944, 0.5677, 0.3657], ["O", 0.4846, 0.8084, 0.5058], ["O", 0.6167, 0.371, 0.1766], ["O", 0.4182, 0.1132, 0.803], ["O", 0.6721, 0.0817, 0.8858], ["O", 0.9805, 0.89, 0.4329], ["Al", 0.4594, 0.351, 0.0682], ["O", 0.5339, 0.2329, 0.9904], ["O", 0.4026, 0.449, 0.8057], ["Ho", 0.397, 0.9487, 0.6889], ["Ho", 0.9125, 0.9776, 0.281], ["O", 0.1426, 0.0884, 0.31], ["Al", 0.5134, 0.0819, 0.9196], ["Al", 0.221, 0.9783, 0.2274], ["O", 0.7602, 0.2393, 0.5399], ["Ho", 0.6554, 0.727, 0.7469], ["O", 0.7816, 0.4914, 0.0256], ["O", 0.1981, 0.9949, 0.5926], ["O", 0.0697, 0.6263, 0.4559], ["O", 0.6836, 0.0108, 0.6145], ["O", 0.744, 0.3133, 0.8352], ["Ho", 0.7817, 0.1354, 0.7171], ["O", 0.9872, 0.1208, 0.1355], ["Al", 0.5222, 0.4922, 0.7189], ["O", 0.5445, 0.3767, 0.6163], ["Ho", 0.2701, 0.1081, 0.4639], ["Ho", 0.6343, 0.6704, 0.4448], ["Al", 0.7685, 0.4682, 0.8672], ["O", 0.1772, 0.6727, 0.8702], ["O", 0.5815, 0.1068, 0.2553], ["O", 0.9157, 0.1259, 0.8845], ["Al", 0.2583, 0.3932, 0.1966], ["Al", 0.0394, 0.2018, 0.2613], ["O", 0.8879, 0.3916, 0.2281], ["Al", 0.2072, 0.7748, 0.7601], ["O", 0.0149, 0.3168, 0.9801], ["O", 0.3055, 0.3394, 0.0271], ["Al", 0.4086, 0.8355, 0.3718], ["O", 0.5704, 0.2879, 0.4103], ["O", 0.4389, 0.0657, 0.5361], ["O", 0.2377, 0.0211, 0.0793], ["O", 0.9802, 0.6437, 0.0057], ["Ho", 0.3138, 0.2893, 0.7335], ["Ho", 0.1834, 0.1942, 0.0134], ["O", 0.7423, 0.9512, 0.3695], ["O", 0.9311, 0.1641, 0.3679], ["O", 0.7298, 0.6341, 0.2646], ["Ho", 0.0095, 0.3221, 0.7819], ["Ho", 0.6089, 0.0854, 0.4591], ["Ho", 0.8298, 0.8959, 0.552], ["O", 0.7795, 0.2398, 0.0652], ["O", 0.7561, 0.7306, 0.585], ["O", 0.8839, 0.9636, 0.7242], ["Ho", 0.0733, 0.0143, 0.7554], ["Al", 0.9218, 0.1995, 0.0187], ["O", 0.2428, 0.9127, 0.8244], ["O", 0.1547, 0.4122, 0.7195], ["O", 0.5209, 0.7966, 0.2737], ["O", 0.5249, 0.6259, 0.6311], ["O", 0.6171, 0.7525, 0.0559], ["Ho", 0.0145, 0.4798, 0.0969], ["O", 0.0246, 0.8903, 0.9155], ["Al", 0.5515, 0.2585, 0.2613], ["Al", 0.3912, 0.6783, 0.5519], ["O", 0.2801, 0.2884, 0.539], ["Al", 0.9146, 0.2432, 0.502], ["O", 0.8155, 0.8984, 0.1223], ["Al", 0.4958, 0.8189, 0.9732], ["O", 0.368, 0.7395, 0.0073], ["O", 0.0696, 0.7924, 0.6871], ["O", 0.2038, 0.5315, 0.1215], ["Ho", 0.1882, 0.8409, 0.0064], ["O", 0.5063, 0.9694, 0.028], ["O", 0.2418, 0.4587, 0.3402], ["Ho", 0.1625, 0.6484, 0.2831], ["O", 0.1538, 0.8376, 0.2064], ["O", 0.3053, 0.7676, 0.6475], ["O", 0.517, 0.8436, 0.8188], ["O", 0.1316, 0.3042, 0.1903], ["Ho", 0.6264, 0.9284, 0.1865], ["O", 0.4679, 0.5052, 0.0536], ["O", 0.9787, 0.6189, 0.2307], ["Al", 0.6614, 0.3625, 0.5164], ["O", 0.9034, 0.497, 0.8], ["O", 0.3393, 0.9697, 0.3271], ["Al", 0.6825, 0.2274, 0.9463], ["O", 0.4059, 0.3169, 0.2246], ["O", 0.6428, 0.5404, 0.8089], ["O", 0.8003, 0.7556, 0.8761], ["Ho", 0.8175, 0.6949, 0.0949], ["O", 0.293, 0.7378, 0.4093], ["O", 0.9627, 0.187, 0.643], ["Ho", 0.5498, 0.6151, 0.1847], ["O", 0.7283, 0.4924, 0.4737]]}, "run_times": ["r²SCAN and HSE06 on the channel's crystal in our DFT code (8 atoms): 9 s on 16 vCPUs (AMD EPYC).", "melt, quench and vibrations of the glass with PET-MAD, 6 runs (105 atoms): 2,509 to 5,559 s each on 4 vCPUs (AMD EPYC).", "r²SCAN relaxation of the glass in our DFT code, 6 runs (105 atoms): 148 to 268 s each on 16 vCPUs (AMD EPYC, Intel Xeon).", "levels of the glass in our DFT code, once with HSE06 and twice with dielectric-dependent PBE0, 6 runs (105 atoms): 164 to 646 s each on 16 vCPUs (AMD EPYC, Intel Xeon).", "melt and quench of the insulator on the channel with PET-MAD, 10 runs (235 atoms): 558 to 3,200 s each on 16 vCPUs (AMD EPYC, Intel Xeon).", "r²SCAN relaxation of the stack in our DFT code, 10 runs (235 atoms): 97 to 312 s each on 16 vCPUs (AMD EPYC, Intel Xeon)."]}